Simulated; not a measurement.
{"material": "amorphous Si₅₈Ca₄₂ oxynitride with 37% N", "family": "silicate glasses and oxynitrides", "design": {"base": "Si", "second": "Ca", "second_percent": 42, "third": null, "third_percent": 0, "fourth": null, "fourth_percent": 0, "nitrogen": 37}, "nominal_atomic_percent": {"Ca": 18.0, "N": 21.14, "O": 36.0, "Si": 24.86}, "method": "One cell of this glass, which learned potentials quenched from the melt and DFT then relaxed. One cell's values scatter about the glass's. Springs kept the hot anions from pairing. So fast a quench leaves more disorder than a real glass has, and the composition may really crystallise or unmix. VASP then calculated the cells in r²SCAN+rVV10 at one k-point, without spin. A cell counts as relaxed if no force is over 0.15 eV/Å. A learned potential proposes how the ions follow a strain or a field, and directions in which it slides are pinned. That can leave one cell's modulus a fifth too high. The moduli are Voigt's averages, an upper bound. Neighbours are counted within 1.32 times the cation's usual distance to its three nearest anions, and their means are over the cations. The mean bond length averages each kind of bond's median. The formation energy is from the elements' crystals and molecules, whose runs had their own cutoff and k-meshes, with no correction. The electrons' responses are plain r²SCAN's. The spectrum is of independent electrons on a finer mesh, with the empty bands raised by HSE06's shift. Tauc's line is fitted where α is 30,000 to 200,000 per cm, and no gap is given where it ends well below the cells' lowest transitions. The index is at 633 nm, from ε∞ in a finite field, with that spectrum's dispersion.", "check_against_measurements": {"summary": "Against measurements on dense films and bulk glasses of oxides and oxynitrides, this method's mean error, and its root-mean-square error in a change, were: density 1% low and 5% (45 cases); Young's modulus 18% low and 21% (29 cases); index 1% high and 3% (34 cases); dielectric constant κ 3% low and 37% (76 cases); Tauc gap 13% low and 23% (31 cases, and 1 with no value). Over amorphous materials of all sorts, they were 1% high and 2% for 50 bond lengths, and 1% high and 13% for 53 coordination numbers. No formation energy or thermal conductivity was compared.", "properties": {"density": {"bar": "met", "least_change_taken_as_resolved": "12%"}, "Young's modulus": {"bar": "missed, with an error in a change of 21% (23% among films), against a bar of 11% and 64% for predicting no change", "least_change_taken_as_resolved": "26%"}, "refractive index": {"bar": "missed, with an error in a change of 4.1% among films, against a bar of 3.5% and 19% for predicting no change", "least_change_taken_as_resolved": "7%"}, "dielectric constant κ": {"bar": "missed, with an error in a change of 37% (45% among films), against a bar of 15% and 90% for predicting no change", "least_change_taken_as_resolved": "45%"}, "Tauc gap": {"bar": "missed, with an error in a change of 23%, against a bar of 9% and 39% for predicting no change", "least_change_taken_as_resolved": "26%"}, "mean bond length": {"bar": "missed, with an error in a change of 2.7% among films, against a bar of 2% and 22% for predicting no change", "least_change_taken_as_resolved": "4%"}, "mean coordination number": {"bar": "missed, with an error in a change of 13% (15% among films), against a bar of 10% and 69% for predicting no change", "least_change_taken_as_resolved": "17%"}}}, "atoms_in_the_cell": {"Ca": 18, "N": 22, "O": 37, "Si": 26}, "density_g_per_cm3": 2.992, "youngs_modulus_gpa": 80.205, "mean_coordination": 4.977, "mean_bond_length_angstrom": 2.095, "formation_energy_ev_per_atom": -2.47, "static_dielectric_constant": 12.885, "refractive_index": 1.813, "tauc_gap_ev": 5.115, "bulk_modulus_gpa": 58.015, "shear_modulus_gpa": 31.587, "electronic_dielectric_constant": 3.209, "hse06_gap_between_levels_at_gamma_ev": 4.07, "failures": [], "structure_from_the_learned_potential": {"cubic_cell_side_angstrom": 10.956, "positions_angstrom": {"Ca": [[9.697, 8.075, 5.735], [7.367, 5.368, 7.537], [4.264, 3.644, 2.243], [8.414, 10.012, 9.868], [9.437, 2.754, 9.585], [4.596, 8.879, 3.318], [5.015, 1.416, 5.031], [3.977, 5.065, 5.333], [6.05, 1.35, 0.271], [7.649, 3.171, 3.101], [10.697, 8.656, 1.595], [4.393, 6.333, 9.511], [2.159, 6.119, 1.616], [0.786, 3.41, 3.506], [2.936, 2.971, 9.118], [2.078, 0.27, 1.926], [10.619, 0.008, 7.027], [4.89, 10.796, 8.117]], "N": [[8.969, 5.102, 2.691], [9.108, 2.539, 7.106], [7.178, 3.473, 9.561], [10.688, 0.073, 0.869], [1.22, 9.326, 6.01], [0.198, 10.131, 3.57], [2.646, 3.964, 6.951], [8.761, 5.01, 0.07], [6.898, 0.573, 7.067], [0.497, 4.595, 1.243], [6.637, 7.12, 2.651], [1.679, 7.832, 0.011], [8.506, 8.031, 0.722], [6.428, 5.983, 0.035], [5.299, 7.145, 4.965], [9.535, 2.704, 1.555], [8.637, 0.446, 2.9], [1.73, 8.307, 8.495], [10.695, 6.579, 4.367], [1.917, 6.605, 6.286], [8.913, 10.26, 5.472], [0.989, 2.295, 10.364]], "O": [[9.9, 4.061, 4.969], [2.924, 4.098, 0.246], [1.754, 10.623, 10.167], [3.224, 1.301, 6.825], [8.185, 0.856, 0.206], [4.974, 1.812, 9.203], [10.32, 0.547, 9.151], [3.192, 2.77, 4.631], [6.713, 9.7, 2.129], [9.571, 8.932, 8.092], [5.849, 4.712, 3.951], [6.382, 10.461, 4.507], [5.928, 1.29, 2.681], [7.963, 6.1, 4.912], [6.324, 3.17, 7.132], [4.992, 8.06, 0.755], [1.984, 7.933, 3.768], [0.733, 2.337, 5.896], [2.914, 10.306, 3.881], [6.322, 3.518, 1.181], [4.737, 4.359, 8.826], [8.887, 8.749, 3.277], [2.093, 2.461, 1.988], [2.154, 5.324, 3.874], [3.857, 9.186, 9.735], [7.214, 2.194, 5.0], [0.099, 4.501, 7.325], [1.877, 5.702, 8.89], [4.327, 5.884, 1.879], [6.505, 9.0, 6.628], [8.015, 7.088, 9.269], [9.272, 6.468, 7.169], [10.517, 6.825, 9.515], [6.102, 10.145, 10.178], [4.146, 10.509, 1.093], [3.853, 8.655, 6.754], [5.514, 6.757, 7.636]], "Si": [[7.11, 4.344, 0.031], [2.196, 8.27, 6.858], [5.778, 3.152, 8.715], [10.364, 3.347, 6.375], [2.23, 9.105, 9.919], [1.6, 5.19, 7.303], [0.415, 0.691, 10.383], [9.341, 1.065, 1.357], [1.513, 3.332, 0.664], [1.369, 6.571, 4.573], [9.424, 5.518, 4.191], [2.464, 2.53, 6.093], [4.878, 9.541, 0.059], [9.405, 7.385, 8.45], [5.316, 7.847, 6.475], [7.733, 8.356, 2.177], [1.142, 7.049, 9.521], [7.54, 2.092, 6.567], [9.505, 10.278, 3.874], [8.089, 6.614, 10.851], [7.291, 10.323, 5.967], [5.613, 6.648, 1.364], [1.558, 9.53, 4.375], [9.764, 4.384, 1.399], [6.956, 0.115, 3.043], [6.464, 6.212, 4.132]]}}, "structure_relaxed_by_dft": {"cubic_cell_side_angstrom": 10.929, "positions_angstrom": {"Ca": [[9.65, 8.022, 5.676], [7.374, 5.301, 7.511], [4.271, 3.665, 2.243], [8.32, 10.033, 9.707], [9.432, 2.803, 9.546], [4.564, 8.796, 3.293], [4.861, 1.278, 4.93], [4.048, 5.023, 5.39], [6.012, 1.325, 0.288], [7.611, 3.133, 3.11], [10.659, 8.679, 1.543], [4.382, 6.343, 9.469], [2.156, 6.113, 1.615], [0.901, 3.448, 3.564], [2.931, 2.981, 9.134], [2.065, 0.276, 1.929], [10.636, 10.874, 7.031], [4.844, 10.774, 8.092]], "N": [[8.925, 5.049, 2.685], [9.005, 2.621, 7.091], [7.165, 3.443, 9.538], [10.674, 0.105, 0.873], [1.257, 9.318, 6.002], [0.235, 10.108, 3.545], [2.638, 3.936, 6.955], [8.747, 5.024, 0.047], [6.92, 0.539, 7.111], [0.483, 4.571, 1.304], [6.639, 7.114, 2.63], [1.643, 7.844, 0.025], [8.485, 8.037, 0.693], [6.408, 5.971, 0.018], [5.298, 7.134, 4.936], [9.404, 2.699, 1.41], [8.621, 0.469, 2.906], [1.703, 8.29, 8.476], [10.724, 6.557, 4.297], [1.92, 6.581, 6.289], [8.93, 10.233, 5.466], [0.988, 2.32, 10.35]], "O": [[9.913, 4.052, 4.939], [2.904, 4.142, 0.272], [1.741, 10.63, 10.109], [3.189, 1.251, 6.815], [8.113, 0.741, 0.225], [4.933, 1.799, 9.208], [10.277, 0.59, 9.12], [3.126, 2.741, 4.631], [6.689, 9.688, 2.122], [9.561, 8.91, 8.034], [5.884, 4.702, 3.953], [6.391, 10.405, 4.52], [5.89, 1.273, 2.684], [7.991, 6.134, 4.88], [6.241, 3.152, 7.121], [4.969, 8.046, 0.751], [2.059, 7.938, 3.791], [0.701, 2.311, 5.915], [2.96, 10.33, 3.896], [6.305, 3.514, 1.183], [4.714, 4.35, 8.866], [8.886, 8.748, 3.25], [2.102, 2.463, 1.99], [2.24, 5.324, 3.881], [3.83, 9.151, 9.697], [7.115, 2.127, 4.99], [0.095, 4.471, 7.334], [1.867, 5.689, 8.887], [4.324, 5.887, 1.903], [6.54, 8.941, 6.634], [7.976, 7.089, 9.211], [9.27, 6.428, 7.139], [10.472, 6.816, 9.501], [6.063, 10.116, 10.122], [4.112, 10.497, 1.068], [3.873, 8.62, 6.768], [5.513, 6.675, 7.586]], "Si": [[7.101, 4.332, 0.027], [2.209, 8.246, 6.854], [5.748, 3.137, 8.718], [10.31, 3.341, 6.368], [2.202, 9.101, 9.886], [1.594, 5.167, 7.303], [0.406, 0.722, 10.355], [9.286, 1.047, 1.33], [1.507, 3.344, 0.682], [1.423, 6.563, 4.569], [9.433, 5.5, 4.155], [2.429, 2.5, 6.111], [4.847, 9.516, 0.043], [9.379, 7.367, 8.411], [5.333, 7.81, 6.458], [7.719, 8.359, 2.153], [1.127, 7.04, 9.509], [7.46, 2.079, 6.559], [9.51, 10.271, 3.865], [8.065, 6.618, 10.801], [7.308, 10.286, 5.979], [5.606, 6.634, 1.352], [1.595, 9.536, 4.376], [9.719, 4.359, 1.381], [6.94, 0.113, 3.056], [6.479, 6.214, 4.112]]}}, "run_times": ["melt and quench on the learned potential PET-MAD-S 1.6 (with VASP's single points, to correct its pressure), 6 runs (96 to 105 atoms): 6,499 to 9,101 s each on 4 vCPUs (AMD EPYC).", "r²SCAN+rVV10 relaxation in VASP, 6 runs (96 to 105 atoms): 372 to 745 s each on 16 vCPUs (AMD EPYC).", "r²SCAN response to a field in VASP, 4 runs (96 to 105 atoms): 751 to 2,858 s each on 16 vCPUs (AMD EPYC, Intel Xeon).", "r²SCAN+rVV10 force constants in VASP, 4 runs (96 to 105 atoms): 460 to 1,428 s each on 16 vCPUs (AMD EPYC, Intel Xeon).", "r²SCAN+rVV10 elastic constants in VASP, 6 runs (96 to 105 atoms): 749 to 1,334 s each on 16 vCPUs (AMD EPYC, Intel Xeon).", "HSE06 levels in VASP, 4 runs (96 to 105 atoms): 130 to 263 s each on 16 vCPUs (AMD EPYC, Intel Xeon).", "r²SCAN optical spectrum in VASP, 4 runs (96 to 105 atoms): 668 to 969 s each on 16 vCPUs (AMD EPYC)."]}